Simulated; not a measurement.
{"formula": "Al4TiO8", "space_group": "C2/m", "property": "point defect", "of": {"defect": "Si on Al's site", "site": ["Al", "4i", 0.4631, 0, 0.2892]}, "method": {"name": "HSE06 supercell at one k-point, with the atoms held where r²SCAN left them after a search in PBEsol, and corrected for its size", "program": "VASP 6.6.1, with our DFT code for the band gap and the permittivities, and pydefect 0.10.1 for the correction", "known_error": "Twenty donors' levels were 0.13 eV from measured ones on average, but the eight deeper than 0.1 eV were 0.3 off and the worst 1.2."}, "notes": ["Charges from +1 to −1 were calculated, in a supercell of 104 atoms whose images lie 11.0 Å apart. There, at one mean-value k-point, away from Γ, VASP relaxed eleven defect structures with PBEsol, and then, with r²SCAN, the best at each charge that the defect held. A relaxation stops, often at its first step in the second functional, once it is predicted to gain under 4 meV more in the first or 8 meV in the second, and that gain is counted. One that runs out of steps may have up to 50 meV left. The size correction (after Kumagai and Oba) uses a static permittivity of 8 to 43 by axis. Of two sites it is on the one that is lowest at a charge of +1, by 0.35 eV in PBEsol. Its other charges were started only there, and on another site its levels may differ.", "Only the nearest neighbours are listed, so longer bonds may be left out.", "In such a compound of Ti, HSE06's gap may be too wide as well as too narrow, and the levels' depths err with it.", "The remaining notes are on the crystal's structure and ground state.", "The gap in r²SCAN is typically 20 to 30% too narrow, by our tests."], "caution": "Some of these results are doubtful; see the notes after them.", "structure": {"cell": {"a": 11.724, "b": 2.935, "c": 9.248, "beta": 123.82}, "sites": [["Al", "4i", 0.238, 0, 0.6323], ["Al", "4i", 0.4631, 0, 0.2892], ["Ti", "2a", 0, 0, 0], ["O", "4i", 0.1047, 0, 0.6846], ["O", "4i", 0.1702, 0, 0.2259], ["O", "4i", 0.3564, 0, 0.5435], ["O", "4i", 0.439, 0, 0.0834]], "relaxed_in": "r²SCAN", "starting_structure": "a calculated one, made by putting other elements into a structure from the Materials Project or the Crystallography Open Database and relaxing it with the learned potential PET-OMat"}, "values": {"host_band_gap_eV": 4.17, "stable_charges": [1, 0], "further_charges_may_be_stable": true, "transition_levels": [{"charges": "+1/0", "above_valence_band_eV": 3.53, "below_conduction_band_eV": 0.64}]}, "ground_state": {"method": "r²SCAN", "program": "our DFT code", "energy_above_hull_meV_per_atom": 21, "magnetic_order": "none"}, "notes_on_the_results": {"notes": ["VASP then ran HSE06 on two of the defect's structures and on the perfect cell, with the atoms held. Those are the states that were stable in r²SCAN or might become so, and the hybrid hasn't tested any other charge. The valence-band top is the perfect cell's highest level, moved by r²SCAN's step from its k-point to the true top, and the gap of 4.2 eV is HSE06's by our DFT code.", "As the Fermi level rises through the gap, the defect's charge goes from +1 to 0. (+1/0) lies 3.53 eV above the valence-band top and 0.64 eV below the conduction-band bottom. No negative state was found to be stable in the gap (but no starting structure put a second electron into the first one's distortion).", "Counting from the valence-band top, the study from r²SCAN's energies, in the same gap, has (+1/0) at 3.17 eV. That study's energy at a charge of 0 isn't plain r²SCAN's, whose self-interaction tends to spread a carrier. The trapped electron's energy is taken from its orbital, as calculated in the same structure without that carrier.", "At a charge of +1, it has 4 O at 1.63 to 1.67 Å, where Al had 4 O at 1.75 to 1.80 Å. At a charge of 0, with one unpaired electron and 83% of the atoms' spin on two Ti, it has 4 O at 1.61 to 1.67 Å, where Al had 4 O at 1.75 to 1.80 Å.", "With self-interaction taken out, the study in r²SCAN traps an electron 1.01 eV from the conduction-band bottom, at a charge of 0. Methods can differ by half an eV or more on such a carrier, even on one structure.", "At a charge of −1 the extra electrons spread widely from each of the search's usual starting structures that settled in PBEsol, whose conduction band lies too low. So four distorted starting structures were relaxed again at a k-point where that band lies 0.31 eV higher. None gave a settled structure with those electrons localised in the gap. A DX centre isn't ruled out."]}, "run_times": {"this_property": ["Our DFT code, r²SCAN single point (13 atoms, 80 k-points): 6 s on 4 vCPUs (Intel Xeon 6975P-C).", "Our DFT code, HSE06 single point with band energies (13 atoms, 108 k-points, bands at 3 k-points): 63 s on 16 vCPUs (AMD EPYC).", "Our DFT code, r²SCAN single point with band energies (13 atoms, 144 k-points, bands at 4 k-points): 9 s on 4 vCPUs (AMD EPYC).", "Our DFT code, r²SCAN DFPT Γ-point phonons, permittivity and Born charges with their ground state (13 atoms, 108 k-points, further k-points of its own for the field's response): 40 s on 4 vCPUs (Intel Xeon 6975P-C).", "pydefect, finite-size charge corrections, 17 runs: 2 to 4 s each on 4 vCPUs (AMD EPYC), summing to 52 s.", "Its runs, timed or not, include those on the perfect crystal, and the semilocal search for the defect's structures."]}}